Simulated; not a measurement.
{"material": "amorphous Si₆₈Al₂₁Y₁₁ oxide", "nominal_atomic_percent": {"Al": 7.39, "O": 64.79, "Si": 23.94, "Y": 3.87}, "how_its_cells_were_made": "The learned potential PET-MAD-S 1.6 cooled 6 melts of about 100 atoms (starting temperature 3900 to 4300 K) at 87 to 95 K/ps, with its pressure corrected to DFT's, to 45% of their starting temperature, and then to 300 K in a few ps. VASP, in r²SCAN+rVV10 without spin, then relaxed each glass's atoms and volume at 0 K. Springs kept the hot anions from pairing. So fast a quench leaves more disorder than a real glass has, and the composition may really crystallise or unmix.", "cells": 6, "density": {"method": "The volume that VASP's r²SCAN+rVV10 gave after the learned potential's quench.", "known_error": "It was 4% from the measured density (root mean square) in 45 oxide glasses and dense films.", "g_per_cm3": 2.71}, "thermal_conductivity": {"method": "Calculated by the harmonic theory of Allen and Feldman, in r²SCAN+rVV10 without spin, by our plane-wave PAW DFT code. That relaxed each cell's atoms again at its volume, to 0.003 eV/Å, and found its force constants by perturbation theory, at 500 eV and Γ. They were interpolated to 4×4×4 wavevectors, with the long-ranged forces of the Born charges. A mode's diffusivity sums its couplings to the others by the heat flux, and we gave that sum's delta function a Gaussian's standard deviation of 1.4 to 1.5 meV, which is four spacings of the lower half of the modes. The modes have Bose–Einstein statistics, and the structure is frozen at every temperature. Anharmonicity, the long free paths of sound waves, any electrons' heat and a film's interfaces are left out.", "known_error": "It usually reads low, and it failed its check on films. For about 55 bulk oxide glasses at room temperature, it gave a median 0.8 of the measured value, and 0.65 to 1.1 for eight in ten. About a quarter of those were measured as diffusivities, which we multiplied by our own heat capacities. For 19 oxide and nitride films the median was 0.8 too, but that range was 0.5 to 1.6, and it predicted the changes between one laboratory's films no better than assuming none. In–Zn and In–Ga–Zn oxides read 0.45 to 0.75, and no oxide of Hf or Zr could be checked. Other temperatures are nearly unchecked, and the cold values can be much lower still, as Si₃N₄'s was at 100 K.", "numerical_tests": "In tests on three to fourteen oxide cells each, other k-points, a higher cutoff or HSE06 moved the value at 300 K by under 2%. Twice the atoms moved Al₂O₃'s by 2%, and SiO₂'s by −1 ± 8%. VASP's force constants, with our own sum, agreed within 3% in two cells.", "at_300_k_w_per_m_k": 0.903, "its_standard_error_over_the_cells": 0.02, "by_cell_at_300_k_w_per_m_k": {"1": 0.939, "2": 0.942, "3": 0.822, "4": 0.921, "5": 0.88, "6": 0.916}, "thermal_diffusivity_at_300_k_mm2_per_s": 0.486, "by_temperature_w_per_m_k": {"100 K": 0.451, "150 K": 0.626, "200 K": 0.749, "250 K": 0.837, "300 K": 0.903, "400 K": 0.993, "500 K": 1.05, "600 K": 1.09}}, "minimum_thermal_conductivity": {"method": "Cahill and Pohl's formula, for comparison, with the speeds of sound from Voigt's averages of VASP's r²SCAN+rVV10 elastic constants. For those a learned potential proposed how the ions follow a strain.", "known_error": "For about 75 oxides and nitrides, the value at 300 K was a median 1.0 times the measured one, and 0.7 to 1.6 for eight in ten. Such cells' Young's moduli average about a fifth under the measured ones, so the speeds are probably a tenth low.", "longitudinal_and_transverse_speeds_km_per_s": [5.97, 3.45], "at_300_k_w_per_m_k": 1.1, "at_high_temperature_w_per_m_k": 1.2}, "thermodynamics": {"method": "Our harmonic sums over the same r²SCAN+rVV10 modes of our DFT code, at constant volume.", "known_error": "They weren't checked against measurements. They leave out anharmonicity, expansion, the glass transition and the configurational entropy.", "heat_capacity_j_per_g_k": {"100 K": 0.251, "150 K": 0.392, "200 K": 0.51, "250 K": 0.607, "300 K": 0.688, "400 K": 0.808, "500 K": 0.888, "600 K": 0.943}, "vibrational_entropy_at_300_k_j_per_k_and_mole_of_atoms": 14.9, "zero_point_energy_mev_per_atom": 97.8}, "vibrations": {"method": "Our sums over the same harmonic r²SCAN+rVV10 modes and Allen–Feldman diffusivities of our DFT code, with the cells pooled. A participation ratio is 1 where all atoms share a mode's energy equally.", "known_error": "They weren't checked against measurements. In four cells of various glasses, VASP's wavenumbers agreed within about 5 cm⁻¹ (root mean square). So small a cell describes the lowest band poorly, and overstates a localised mode's participation ratio.", "columns": ["per cent of the modes", "their mean diffusivity in mm²/s", "per cent of the conductivity at 300 K", "their mean participation ratio at Γ", "per cent of the infrared intensity at Γ, by the Born charges of every cell"], "by_wavenumber_per_cm": {"0 to 100": [6.1, 0.874, 17.7, 0.37, 0.3], "100 to 200": [13.1, 0.682, 28.4, 0.42, 1.3], "200 to 300": [12.5, 0.548, 20.2, 0.47, 2.0], "300 to 400": [13.2, 0.41, 14.3, 0.47, 6.0], "400 to 500": [11.8, 0.314, 8.5, 0.44, 10.4], "500 to 600": [6.7, 0.279, 3.6, 0.35, 5.3], "600 to 700": [5.8, 0.304, 2.8, 0.32, 4.8], "700 to 800": [7.1, 0.246, 2.2, 0.28, 6.2], "800 to 900": [4.3, 0.118, 0.5, 0.15, 7.3], "900 to 1000": [4.6, 0.115, 0.4, 0.09, 15.1], "1000 to 1100": [7.2, 0.166, 0.6, 0.16, 26.0], "1100 to 1200": [6.1, 0.254, 0.7, 0.17, 12.8], "1200 to 1300": [1.5, 0.208, 0.1, 0.06, 2.5]}}, "dielectric_response": {"method": "Perturbation theory in r²SCAN+rVV10 by our DFT code, on a shifted 2×2×2 mesh, with the ions' part from the harmonic modes at Γ. One soft mode can dominate that part in a cell, so these are medians over every cell.", "known_error": "These weren't themselves checked against measurements. In 356 oxide cells both constants were a median 2% above those of a method in VASP, whose static constant erred by about 25% against measured oxides. That one was 1.6 to 1.8 times too high for five of nine films with much La or Zr, and only 0.4 to 0.6 of the four highest measured constants, those of Nb₂O₅, SrTa₂O₆, LaLuO₃ and a bismuth borate.", "electronic_dielectric_constant": 2.45, "static_dielectric_constant": 5.73, "mean_born_charges_e": {"Al": 2.68, "O": -1.71, "Si": 3.23, "Y": 3.48}}, "run_times": ["r²SCAN+rVV10 relaxation, perturbation theory with a field and Allen–Feldman sums in our DFT code, 6 runs (97 to 102 atoms): 268 to 519 s each on 16 vCPUs (AMD EPYC)."]}